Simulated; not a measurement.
{"material": "Cd(0001) on YOF(0001) (rhombohedral oxyfluoride structure)", "family": "metal films on oxides and halides", "design": {"metal": "Cd(0001)", "substrate": "YOF(0001)"}, "interface": "Cd(0001) on YOF(0001) (rhombohedral oxyfluoride structure)", "metal_structure": "hcp", "model": "A clean film on a clean face, at 0 K. It is strained to a common cell with at least six of its atoms to a layer, and never to a smaller one or a multiple of that, even where the two lattices match, so it usually meets the face at many different sites. The work of adhesion is the work to part them, or twice the metal's surface energy if that is less. The contact angle follows from it by the Young–Dupré equation.", "method": "r²SCAN+rVV10 with PAW at 450 eV, in the DFT code. The learned potential PET-MAD searched for the face's reconstruction and the film's placing, and DFT relaxed the lowest that it found, with the ceramic's lower half held and the film's outer layers rigid. There is no dipole correction. Each material's crystal and surface energy, and an insulator's band edges, were calculated once beforehand, and aren't among this design's timed runs.", "check_against_measurements": {"summary": "The work of adhesion was compared with published wetting, mostly read at second hand (Harding 1970, Ogino 1973, Li 1992, Gladkikh 2015, and others). Nearly all is of liquid drops, whose works were divided by 0.78, the median ratio of the liquids' measured tensions to the calculated surface energies. On 46 pairs, changes were 0.73 J/m² off, against 0.84 for predicting none, but changes of substrate alone were no better than predicting none, and Fe, Co and Ni on silica came out about 1 J/m² too low. So the least change is supported only for a change of metal. A single contact angle, fitted to all pairs, does better, at 0.60. Pairs that reacted in the laboratory were left out, though some are allowed here, such as Ti on MgO. The angle was not scored, and the height and the barrier are unchecked. Three pairs that were found later, on Y₂O₃ and BaTiO₃, were missed by 0.4 to 0.6 J/m², and leave those figures nearly as they are. Only 16 of the listed crystals were compared, so the rest are unchecked, as are films of Sb, Bi and compounds.", "properties": {"work of adhesion": {"bar": "missed, with an error in a change of 0.73 J/m² where at most 0.45 was allowed, and 73% of signs right where 80% were needed", "least_change_taken_as_resolved": "0.8 J/m²"}}, "failed": {"a work of adhesion's change between two substrates": "an error in a change of 0.68 J/m², against a bar of 0.45 and 0.60 for predicting no change"}}, "known_limit": "The work to part is the strained film's, while the metal's surface energy is the unstrained one. The contact angle, the cap on the work of adhesion and any interface energy therefore mix the two, and may be biased where the strain changes the film's area by over 5%, as it does in this cell. The size of that bias wasn't calculated.", "work_of_adhesion_J_per_m2": 0.37, "work_to_part_J_per_m2": 0.37, "work_to_part_before_sides_relax_J_per_m2": 0.38, "work_to_part_by_PET_MAD_J_per_m2": 0.26, "given_back_as_sides_relax_J_per_m2": {"film": 0.01, "ceramic": 0.0}, "contact_angle_degrees": 101, "metal_surface_energy_J_per_m2": 0.46, "ceramic_surface_energy_mean_of_both_faces_J_per_m2": 0.68, "first_layer_above_highest_ceramic_atom_angstrom": 2.98, "first_layer_to_nearest_ceramic_atom": {"Cd–F": {"least_angstrom": 2.88, "mean_angstrom": 3.31, "film_atoms": 7, "film_atoms_near_the_least": 3, "near_means_within_angstrom": 0.35}, "Cd–Y": {"least_angstrom": 4.17, "mean_angstrom": 4.26, "film_atoms": 7, "film_atoms_near_the_least": 7, "near_means_within_angstrom": 0.35}, "Cd–O": {"least_angstrom": 4.72, "mean_angstrom": 4.84, "film_atoms": 7, "film_atoms_near_the_least": 6, "near_means_within_angstrom": 0.35}}, "in_the_top_angstrom_of_a_cell_of_the_bare_face": "1 F", "area_angstrom2": 49.7, "film_principal_strains": [-0.036, -0.036], "angle_as_laid_between_film_shortest_in_plane_bond_and_face_shortest_repeat_degrees": 19.1, "k_mesh": [4, 4, 1], "electron_barrier_with_HSE06_edges_eV": 2.62, "ceramic_HSE06_gap_on_its_mesh_eV": 6.66, "barrier_range_over_the_middle_atoms_eV": 0.06, "barrier_definition": "The bulk's HSE06 conduction edge, lined up on the electrostatic potential at the slab's middle atoms, less the slab's r²SCAN+rVV10 Fermi level. The range is the span of those atoms' line-ups. That span is between single sites of a thin, relaxed slab, and isn't the mean's error. In 173 test designs the innermost atoms alone moved the mean by at most about 0.25 eV.", "bulk_HSE06_and_r2SCAN_edges_seconds_on_16_CPUs": 13, "crystals": ["YOF is indexed in R-3m, with a = 3.786 Å, c = 18.834 Å, as DFT relaxed it. It started from the Crystallography Open Database's entry 2106385, which PET-MAD relaxed first."], "structure_relaxed_by_PET_MAD": {"cell_angstrom": [[3.786, 6.558, 0.0], [-7.572, 0.0, 0.0], [0.0, 0.0, 34.177]], "elements": ["F", "F", "F", "F", "Y", "Y", "Y", "Y", "O", "O", "O", "O", "O", "O", "O", "O", "Y", "Y", "Y", "Y", "F", "F", "F", "F", "F", "F", "F", "F", "Y", "Y", "Y", "Y", "O", "O", "O", "O", "O", "O", "O", "O", "Y", "Y", "Y", "Y", "F", "F", "F", "F", "Cd", "Cd", "Cd", "Cd", "Cd", "Cd", "Cd", "Cd", "Cd", "Cd", "Cd", "Cd", "Cd", "Cd", "Cd", "Cd", "Cd", "Cd", "Cd", "Cd", "Cd", "Cd", "Cd", "Cd", "Cd", "Cd", "Cd", "Cd"], "positions_angstrom": [[-0.001, 6.556, 5.5], [-1.894, 3.278, 5.5], [-3.787, 6.556, 5.5], [-5.68, 3.278, 5.5], [-1.894, 1.092, 6.562], [-0.0, 4.37, 6.562], [-5.68, 1.092, 6.562], [-3.786, 4.37, 6.562], [-0.001, 2.185, 7.126], [1.892, 5.464, 7.126], [-3.787, 2.185, 7.126], [-1.894, 5.464, 7.126], [-1.893, 1.092, 8.813], [-0.0, 4.371, 8.813], [-5.679, 1.092, 8.813], [-3.786, 4.371, 8.813], [-0.0, 2.185, 9.375], [1.893, 5.464, 9.375], [-3.786, 2.185, 9.375], [-1.893, 5.464, 9.375], [-3.786, 0.0, 10.426], [-1.893, 3.279, 10.426], [0.0, 0.0, 10.426], [1.893, 3.279, 10.426], [0.0, 2.185, 11.841], [1.896, 5.467, 11.84], [-3.786, 2.188, 11.837], [-1.896, 5.466, 11.84], [0.002, 6.558, 12.849], [-1.894, 3.282, 12.852], [3.786, 6.559, 12.859], [1.89, 3.279, 12.852], [-1.895, 1.098, 13.441], [-0.001, 4.374, 13.438], [-5.674, 1.092, 13.441], [-3.79, 4.369, 13.444], [0.007, 6.547, 15.146], [-1.885, 3.29, 15.15], [3.787, 6.56, 15.151], [1.878, 3.28, 15.15], [-1.9, 1.098, 15.677], [-0.001, 4.376, 15.682], [-5.669, 1.094, 15.677], [-3.79, 4.364, 15.68], [-0.038, 2.178, 16.864], [1.92, 5.445, 16.854], [-3.789, 2.186, 16.786], [-1.879, 5.499, 16.853], [-7.486, 4.432, 20.245], [-2.621, 3.511, 19.968], [-4.827, 5.368, 19.413], [0.642, 7.244, 19.954], [-2.057, 6.278, 19.441], [-4.234, 8.231, 19.356], [-5.334, 2.553, 19.923], [-5.853, 4.124, 23.016], [-8.58, 3.185, 23.034], [-3.16, 5.076, 22.753], [-5.317, 6.935, 22.774], [-0.458, 6.015, 23.03], [-2.628, 7.874, 22.77], [-3.702, 2.254, 22.716], [-7.483, 4.455, 25.891], [-2.616, 3.518, 25.891], [-4.779, 5.392, 25.891], [0.63, 7.265, 25.891], [-2.075, 6.329, 25.891], [-4.238, 8.202, 25.891], [-5.32, 2.581, 25.891], [-5.861, 4.143, 28.677], [-8.565, 3.206, 28.677], [-3.157, 5.08, 28.677], [-5.32, 6.953, 28.677], [-0.452, 6.016, 28.677], [-2.616, 7.89, 28.677], [-3.697, 2.269, 28.677]]}, "structure_relaxed_by_DFT": {"cell_angstrom": [[3.786, 6.558, 0.0], [-7.572, 0.0, 0.0], [0.0, 0.0, 34.177]], "elements": ["F", "F", "F", "F", "Y", "Y", "Y", "Y", "O", "O", "O", "O", "O", "O", "O", "O", "Y", "Y", "Y", "Y", "F", "F", "F", "F", "F", "F", "F", "F", "Y", "Y", "Y", "Y", "O", "O", "O", "O", "O", "O", "O", "O", "Y", "Y", "Y", "Y", "F", "F", "F", "F", "Cd", "Cd", "Cd", "Cd", "Cd", "Cd", "Cd", "Cd", "Cd", "Cd", "Cd", "Cd", "Cd", "Cd", "Cd", "Cd", "Cd", "Cd", "Cd", "Cd", "Cd", "Cd", "Cd", "Cd", "Cd", "Cd", "Cd", "Cd"], "positions_angstrom": [[-0.001, 6.556, 5.5], [-1.894, 3.278, 5.5], [-3.787, 6.556, 5.5], [-5.68, 3.278, 5.5], [-1.894, 1.092, 6.562], [-0.0, 4.37, 6.562], [-5.68, 1.092, 6.562], [-3.786, 4.37, 6.562], [-0.001, 2.185, 7.126], [1.892, 5.464, 7.126], [-3.787, 2.185, 7.126], [-1.894, 5.464, 7.126], [-1.893, 1.092, 8.813], [-0.0, 4.371, 8.813], [-5.679, 1.092, 8.813], [-3.786, 4.371, 8.813], [-0.0, 2.185, 9.375], [1.893, 5.464, 9.375], [-3.786, 2.185, 9.375], [-1.893, 5.464, 9.375], [-3.786, 0.0, 10.426], [-1.893, 3.279, 10.426], [0.0, 0.0, 10.426], [1.893, 3.279, 10.426], [-0.0, 2.184, 11.797], [1.894, 5.464, 11.797], [-3.787, 2.186, 11.796], [-1.895, 5.464, 11.797], [0.0, 6.556, 12.842], [-1.894, 3.279, 12.844], [3.786, 6.556, 12.845], [1.891, 3.277, 12.844], [-1.894, 1.093, 13.41], [-0.001, 4.371, 13.408], [-5.678, 1.092, 13.41], [-3.788, 4.369, 13.412], [0.001, 6.552, 15.096], [-1.89, 3.28, 15.096], [3.786, 6.558, 15.096], [1.886, 3.277, 15.098], [-1.896, 1.092, 15.66], [-0.002, 4.372, 15.662], [-5.677, 1.091, 15.661], [-3.788, 4.368, 15.662], [-0.011, 2.178, 16.726], [1.904, 5.459, 16.717], [-3.787, 2.185, 16.701], [-1.893, 5.474, 16.718], [-7.479, 4.46, 19.908], [-2.613, 3.53, 19.796], [-4.782, 5.402, 19.612], [0.638, 7.271, 19.758], [-2.067, 6.332, 19.621], [-4.23, 8.221, 19.527], [-5.314, 2.59, 19.748], [-5.857, 4.143, 22.643], [-8.573, 3.198, 22.648], [-3.158, 5.088, 22.606], [-5.318, 6.951, 22.631], [-0.46, 6.023, 22.646], [-2.627, 7.89, 22.596], [-3.702, 2.268, 22.545], [-7.49, 4.438, 25.419], [-2.623, 3.501, 25.419], [-4.786, 5.374, 25.419], [0.622, 7.248, 25.419], [-2.082, 6.311, 25.419], [-4.245, 8.185, 25.419], [-5.327, 2.564, 25.419], [-5.868, 4.125, 28.205], [-8.572, 3.189, 28.205], [-3.164, 5.062, 28.205], [-5.327, 6.936, 28.205], [-0.459, 5.999, 28.205], [-2.623, 7.873, 28.205], [-3.704, 2.252, 28.205]]}, "run_times": ["search of a film's placings with PET-MAD (76 atoms): 46 s on 16 vCPUs (AMD EPYC).", "r²SCAN+rVV10 relaxation of a slab, 5 runs (28 to 76 atoms): 27 to 313 s each on 16 vCPUs (AMD EPYC).", "r²SCAN+rVV10 levels of a slab (76 atoms): 87 s on 16 vCPUs (Intel Xeon)."]}